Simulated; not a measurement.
{"material": "amorphous Sb₅Se₇₂Te₂₃", "family": "infrared chalcogenide glasses", "design": {"base": "Se", "second": "Te", "second_percent": 23, "third": "Sb", "third_percent": 5, "fourth": null, "fourth_percent": 0}, "nominal_atomic_percent": {"Sb": 5.0, "Se": 72.0, "Te": 23.0}, "method": "A learned potential (a NEP) made 4 melts of about 100 atoms at 1400 K. The DFT code then cooled them on r²SCAN+rVV10's own forces, from 1200 to 300 K at 14 K/ps under 0.3 GPa, at Γ, with large-core PAW datasets, a cutoff of 300 eV, a smearing of 0.15 eV, steps of 10 fs and a loose convergence of the electrons. It then relaxed the atoms and the volume at 0 K, with its usual datasets. The load was chosen to bring six trial glasses near their measured densities when a learned potential cooled them. So fast a quench leaves more disorder than a real glass has, and the composition may really crystallise or unmix. The DFT code calculated the cells in r²SCAN+rVV10 at Γ, without spin. A cell counts as relaxed if no force is over 0.15 eV/Å. A learned potential proposes how the ions follow a strain or a field, and directions in which it slides are pinned. That can leave one cell's modulus a fifth too high. The moduli are Voigt's averages, an upper bound. Neighbours are counted within 0.4 Å of the sum of their covalent radii but not across four-membered rings, and their means are over the atoms. The mean bond length averages each kind of bond's median. The formation energy is from the elements' crystals, in the same build and at the same cutoff but on their own k-meshes, with no correction. The electrons' responses are plain r²SCAN's. ε∞ and the Born charges are by perturbation theory, on a shifted 2×2×2 mesh. The spectrum is the DFT code's, of independent electrons on a 2×2×2 mesh, with the empty bands raised by HSE06's shift. Tauc's line is fitted where α is 100,000 to 400,000 per cm. The index is at 1550 nm, from that spectrum alone. The index leaves out the defects' absorption, below the Tauc gap or under 0.25 eV in r²SCAN. From that cut up to the foot of the range of Tauc's fit, or to 0.2 eV above the cut if that is higher, ε₂ is capped by a curve of Tauc's form, (1 − cut/E)², which is scaled to meet the spectrum there, so that ε₂ falls to zero with no step. That shape is a choice. The index's standard error holds the cut and the cap still. A nearly gapless cell's index can be a fifth from the others'. In plain r²SCAN the mean gap of the cells is 1.00 eV at Γ, but 0.90 eV on the spectrum's mesh, so a gap at Γ can overstate a cell's band gap.", "check_against_measurements": "None of these values has been checked against measurements.", "density_g_per_cm3": {"mean": 4.687, "standard_error": 0.044, "cells": 4}, "youngs_modulus_gpa": null, "refractive_index": {"mean": 3.017, "standard_error": 0.037, "cells": 4}, "static_dielectric_constant": {"mean": 12.543, "standard_error": 0.418, "cells": 4}, "tauc_gap_ev": {"mean": 1.191, "standard_error": 0.062, "cells": 4}, "mean_coordination": {"mean": 2.095, "standard_error": 0.012, "cells": 4}, "mean_bond_length_angstrom": {"mean": 2.498, "standard_error": 0.003, "cells": 4}, "formation_energy_ev_per_atom": {"mean": 0.058, "standard_error": 0.006, "cells": 4}, "reuss_lower_bound_on_youngs_modulus_gpa": null, "neighbours": {"Sb": {"Se": {"number": 2.9, "median_distance_angstrom": 2.62}, "Te": {"number": 0.15, "median_distance_angstrom": 2.873}}, "Se": {"Sb": {"number": 0.201, "median_distance_angstrom": 2.62}, "Se": {"number": 1.194, "median_distance_angstrom": 2.362}, "Te": {"number": 0.601, "median_distance_angstrom": 2.567}}, "Te": {"Sb": {"number": 0.033, "median_distance_angstrom": 2.873}, "Se": {"number": 1.88, "median_distance_angstrom": 2.567}, "Te": {"number": 0.283, "median_distance_angstrom": 2.761}}}, "spectrum": {"note": "Near and below the gap it includes the defect states that so fast a quench leaves. There one cell's transition can dominate, and so coarse a mesh can exaggerate it.", "photon_energy_ev": [0.2, 0.7, 1.2, 1.7, 2.2, 2.7, 3.2, 3.7, 4.2], "epsilon_2": [0.0, 0.0, 0.005, 2.973, 6.543, 9.484, 10.225, 10.161, 9.094]}, "each_cells_hse06_gap_between_levels_at_gamma_ev": [1.51, 1.404, 1.309, 1.483], "hse06_shift_of_the_spectrum_ev": 0.47, "each_cells_refractive_index": [2.916, 3.054, 3.007, 3.089], "notes_on_the_results": {"why_null": "Values of youngs_modulus_gpa and reuss_lower_bound_on_youngs_modulus_gpa that aren't known to be sound are left out.", "remarks": ["HSE06's highest filled and lowest empty levels at Γ may be a defect's.", "HSE06's shift is how much further apart it puts the six levels on each side of the gap, on average, than r²SCAN does.", "Tauc's line is fitted to the cells' mean r²SCAN spectrum of independent electrons, raised by HSE06's shift, where α is 100,000 to 400,000 cm⁻¹.", "The cells that have a spectrum have a mean density of 4.687 g/cm³.", "The index depends on the place and the shape of its cut. With a linear ramp from 0.2 eV below the cut to 0.2 eV above it, in place of the cap, it would be 3.017."]}, "run_times": ["melt and quench on a learned NEP in LAMMPS, and an anneal on PET-MAD-S 1.6, of which only 4 hot melts are used here, 6 runs (98 to 102 atoms): 835 to 1,178 s each on 4 vCPUs (AMD EPYC).", "r²SCAN+rVV10 dynamics in the DFT code, for one of a quench's four stages, 16 runs (98 to 102 atoms): 206 to 347 s each on one H100.", "r²SCAN+rVV10 relaxation, 4 runs (98 to 102 atoms): 143 to 683 s each on 8 vCPUs (AMD EPYC, Intel Xeon).", "r²SCAN optical spectrum and HSE06 levels in the DFT code, 4 runs (98 to 102 atoms): 150 to 195 s each on 16 vCPUs (AMD EPYC).", "r²SCAN+rVV10 elastic constants in the DFT code, with the ions' moves proposed by the learned potential PET-MAD-S 1.6, 4 runs (98 to 102 atoms): 282 to 506 s each on 16 vCPUs (AMD EPYC).", "r²SCAN response to a field in the DFT code, 4 runs (98 to 102 atoms): 20 to 32 s each on one H100.", "r²SCAN+rVV10 force constants in the DFT code, along moves proposed by the learned potential PET-MAD-S 1.6, 4 runs (98 to 102 atoms): 149 to 344 s each on 16 vCPUs (AMD EPYC, Intel Xeon)."]}